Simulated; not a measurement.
{"formula": "Y3Cu4Si4", "space_group": "Immm", "property": "Raman spectrum", "method": {"name": "harmonic modes at Γ, from force constants by perturbation theory in r²SCAN", "program": "The DFT code, with our own scripts for the modes and their symmetries", "known_error": "In our tests on 8 metals, half of 23 measured Raman lines were met within 2.1%, but three were 13 to 15% off."}, "notes": ["Only a few kinds of bond are examined in naming a mode's motion, so it may also stretch others.", "The lines' areas aren't calculated.", "The k-points can move a metal's low modes far: in our tests a denser mesh raised one by half in one metal, and made a large imaginary one real in another."], "caution": "Some of these results are doubtful; see the notes after them.", "values": {"lines_allowed_by_symmetry": 15, "strongest_line_cm-1": null, "strongest_line_percent_of_area": null, "strongest_line_efficiency_1e-9_per_cm_per_sr": null, "total_efficiency_1e-9_per_cm_per_sr": null, "lines": [{"frequency_cm-1": 49, "symmetry": "B3g", "kinetic_energy_and_motion": "Cu 71%, Y 20%"}, {"frequency_cm-1": 111, "symmetry": "B2g", "kinetic_energy_and_motion": "Cu 91%"}, {"frequency_cm-1": 118, "symmetry": "Ag", "kinetic_energy_and_motion": "Cu 90%"}, {"frequency_cm-1": 124, "symmetry": "B1g", "kinetic_energy_and_motion": "Cu 100%"}, {"frequency_cm-1": 134, "symmetry": "B3g", "kinetic_energy_and_motion": "Cu 71%, Y 21%"}, {"frequency_cm-1": 154, "symmetry": "B3g", "kinetic_energy_and_motion": "Y 56%, Cu 42%"}, {"frequency_cm-1": 176, "symmetry": "B2g", "kinetic_energy_and_motion": "Y 93%"}, {"frequency_cm-1": 183, "symmetry": "Ag", "kinetic_energy_and_motion": "Y 67%, Cu 22%"}, {"frequency_cm-1": 217, "symmetry": "Ag", "kinetic_energy_and_motion": "Cu 83%, Y 16%"}, {"frequency_cm-1": 245, "symmetry": "B3g", "kinetic_energy_and_motion": "Si 89%; stretches Cu–Si"}, {"frequency_cm-1": 267, "symmetry": "B1g", "kinetic_energy_and_motion": "Si 100%"}, {"frequency_cm-1": 300, "symmetry": "Ag", "kinetic_energy_and_motion": "Si 88%; stretches Cu–Si"}, {"frequency_cm-1": 321, "symmetry": "B3g", "kinetic_energy_and_motion": "Si 93%; stretches Cu–Si"}, {"frequency_cm-1": 329, "symmetry": "B2g", "kinetic_energy_and_motion": "Si 88%; stretches Cu–Si"}, {"frequency_cm-1": 402, "symmetry": "Ag", "kinetic_energy_and_motion": "Si 99%; stretches Si–Si"}], "optical_modes_by_where_symmetry_allows_them": {"Raman": "5Ag + 2B1g + 3B2g + 5B3g", "infrared": "5B1u + 5B2u + 4B3u", "neither Raman nor infrared": "Au"}}, "structure": {"cell": {"a": 4.129, "b": 6.526, "c": 13.664}, "sites": [["Y", "2a", 0, 0, 0], ["Y", "4j", 0.5, 0, 0.3696], ["Cu", "8l", 0, 0.3107, 0.3315], ["Si", "4h", 0, 0.1842, 0.5], ["Si", "4i", 0, 0, 0.2162]], "relaxed_in": "r²SCAN", "starting_structure": "a calculated one from the Materials Project"}, "ground_state": {"method": "r²SCAN", "program": "dft", "energy_above_hull_meV_per_atom": 13, "magnetic_order": "none"}, "notes_on_the_results": {"notes": ["In r²SCAN the crystal has no gap, so any laser would be in resonance.", "A separate calculation of its harmonic spectrum, by frozen waves, found no imaginary mode at its own wavevectors."]}, "run_times": {"this_property": ["r²SCAN DFPT Γ-point phonons with their ground state (11 atoms, 480 k-points): 16 min on 16 vCPUs (AMD EPYC)."]}}